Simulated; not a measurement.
{"step": "Al(C2H5)3Cl* → Al(C2H5)3* + Cl*", "face": "θ-CuAl₂(001)", "about": "Part of a network of reactions for the thermal atomic layer deposition of CuAl2 on itself. The slab was cut from the crystal at rev-vdW-DF2's lattice (a = 6.044, c = 4.870 Å), and is 7.1 Å thick, with its lowest 55% of atoms held and Al outermost. In rev-vdW-DF2 it had the lowest surface energy of 29 endings of 9 low-index faces that aren't polar, each in its smallest cell, at chemical potentials midway between those of the film's equilibria with its two neighbouring solids. In rev-vdW-DF2's tests of this slab with Cl, CO and an adatom, a finer k-mesh than the energies' moved an energy of adsorption by up to 0.07 eV (5.8%), a wider cell (where the site was the same) by 0.02 eV (1.8%), and more held layers by 0.10 eV (8.0%), where the percentages are of those energies' mean size. The film is taken to be this form of the crystal, though it may grow in another, or be amorphous.", "method": "Plane-wave PAW DFT in our DFT code. rev-vdW-DF2 made the structures and vibrations, from starts that learned potentials proposed, and r²SCAN+rVV10, optB88-vdW and RPBE are single points on those structures. optB88-vdW is close kin to rev-vdW-DF2, so their agreement shows little, and RPBE has no dispersion, so it binds large fragments too weakly. A star marks what is adsorbed. Each fragment is alone in its cell on a clean face, where a film that grows is crowded and rough. Energies are electronic, with no zero-point energy unless they say so. The slab is Al64Cu24, with its lowest 48 atoms held, in a cell of 1.46 nm² by 27.5 Å, with a dipole correction. Its k-mesh is 3×3 for structures and 3×3 for energies, which are extrapolated from a Gaussian smearing of 0.2 eV. Each energy had a search for lower electronic states. rev-vdW-DF2's also tested for a magnet, and the other methods have spin only where it found one. Wavenumbers are with the slab held still, so by the reduced mass the stretch of a bond to one of its atoms is too low, by up to about half where that atom is much the lighter. Reactants and products are each at their lowest found, and apart, from runs that aren't among those timed here. For a metal complex that any cycle doses, a whole silane, H2, O2, O3 and N2O, that is only among the forms in which it lands from the gas. Atoms count as bonded within 1.22 times the sum of their covalent radii plus 0.1 Å, and hollows of different stacking aren't told apart.", "search": "The learned potential PET-MAD began 18 scans and 40 guesses with the bonds half made, and refined the lowest, which it also tried at 24 other places. Another learned potential climbed from 32 copies of the lowest tops. DFT tried 4 of the lowest paths, and a lower one may exist. Moves between sites and conformers are taken to be faster than the step. One calculator jumped between all these structures, which is the likely cause of any warning on its trajectory's energy.", "known_errors": ["Against 15 barriers of small molecules on Ru, Rh, Ir and NiAl, derived from measurements (three are those of functionals that match molecular beams, one of them RPBE), the mean absolute error was 0.41 eV (46% of the mean size) in rev-vdW-DF2, 0.50 (55%) in r²SCAN+rVV10, 0.35 (39%) in optB88-vdW and 0.16 (18%) in RPBE. On average rev-vdW-DF2 put the 7 from the gas 0.56 eV (77%) too low, the 5 splittings on the surface 0.29 eV (31%) too low and the 3 recombinations 0.28 eV (22%) too high. In rev-vdW-DF2, 29 differences between them of over 0.2 eV (0.87 on average) were 58% off, and 86% had the right sign. So rev-vdW-DF2 missed our pass mark (0.2 eV and 25%, with differences under 50% off and 85% right in sign). RPBE met it. Trends between faces are barely tested. No measured case had a halogen, a precursor or a large ligand, or was on Mo or a silicide.", "In all 26 whole reactions that were checked against tabulated enthalpies (of metal halides, carbonyls and RuO₄), all four methods put the way from the gaseous precursor to the film too far uphill, by a mean 1.6 to 1.9 eV a molecule (47% to 57% of the mean size). Their spread doesn't show this error, and how it's shared among the steps is unknown.", "A random 162 steps were searched again on PET-MAD alone, about three times as hard and from another seed. In rev-vdW-DF2 its top was over 0.1 eV lower (about 14% of a typical barrier) in 24, and that much higher in 11. Only 10 of the lower ones were converged saddles that lead to the products, and those were at most 0.5 eV lower.", "As a test of the program alone, VASP made r²SCAN+rVV10 single points on the same structures for 1099 steps of smaller fragments without spin. Its barriers differed from our DFT code's by a mean 0.004 eV (0.6% of their mean size), and by at most 0.03."], "outcome": "The top is a saddle that was converged on DFT's forces, with a negative curvature along its mode. DFT relaxations from its two sides gave the structures before and after it. Those could stop at 0.05 eV/Å, so either may be a shelf and no true minimum. The saddle's mode hardly changes the reacting Al–Cl distance, so it's mainly another motion, such as a turn, a slide or an approach to the slab.", "top_above_the_reactants_eV": {"rev-vdW-DF2": 0.41, "r²SCAN+rVV10": 0.36, "optB88-vdW": 0.45, "RPBE": 0.61, "range": "0.25 eV, 55% of their mean size (0.09 eV without RPBE)"}, "reaction_energy_eV": {"rev-vdW-DF2": -0.07, "r²SCAN+rVV10": -0.1, "optB88-vdW": -0.03, "RPBE": 0.06, "range": "0.16 eV, of values near zero (0.07 eV without RPBE)", "signs": "differ, but only by RPBE's"}, "rates": {"about": "By transition-state theory, at kT/h over the highest in free energy of the top and the two sides, with no tunnelling, diffusion or count of equivalent paths. Where two fragments meet, a constant is per site, and is to be multiplied by both coverages. The adsorbate's atoms vibrate harmonically on a rigid slab, with imaginary modes and those under 50 cm⁻¹ raised to that, which understates the entropy of what is loosely bound.", "°C": [200, 300, 400], "forward": {"rev-vdW-DF2_zero_point_change_to_the_top_eV": -0.01, "rev-vdW-DF2_prefactor_over_the_top_at_300_°C_per_s": "2.0e+12", "log10_rate_constant_per_s": {"rev-vdW-DF2": [8.0, 8.8, 9.3], "r²SCAN+rVV10": [8.5, 9.2, 9.7], "optB88-vdW": [7.6, 8.4, 9.0], "RPBE": [5.8, 7.0, 7.8], "range": [2.7, 2.2, 1.9], "range_without_RPBE": [0.9, 0.8, 0.7]}}, "backward": {"rev-vdW-DF2_zero_point_change_to_the_top_eV": 0.0, "rev-vdW-DF2_prefactor_over_the_top_at_300_°C_per_s": "2.2e+12", "log10_rate_constant_per_s": {"rev-vdW-DF2": [7.2, 8.1, 8.7], "r²SCAN+rVV10": [7.4, 8.3, 8.9], "optB88-vdW": [7.1, 8.0, 8.7], "RPBE": [6.5, 7.5, 8.2], "range": [0.9, 0.8, 0.7], "range_without_RPBE": [0.3, 0.3, 0.2]}}}, "in_rev-vdW-DF2": {"apart": {"Al(C2H5)3Cl*": "Cl to 1 Al", "Al(C2H5)3*": "Al to 2 Al; C to 1 Al", "Cl*": "Cl to 1 Al"}, "along_the_path": {"before": {"eV_against_the_top_on_the_structures_mesh": -0.25, "parting_Al1–Cl23_Å": 2.48, "bonded": "Cl to 1 Al"}, "top": {"eV_against_the_top_on_the_structures_mesh": 0.0, "parting_Al1–Cl23_Å": 3.38, "bonded": "Al to 2 Al; Cl to 1 Al"}, "after": {"eV_against_the_top_on_the_structures_mesh": -0.1, "parting_Al1–Cl23_Å": 3.85, "bonded": "Al to 2 Al; C to 1 Al; Cl to 1 Al"}}, "at_the_top": {"bonds_to_the_slab_Å": {"Al1–Al(s)": [2.89, 2.97], "Cl23–Al(s)": [2.19]}, "own_bonds_Å": {"Al1–C2": 2.04, "C2–C5": 1.53, "Al1–C9": 2.02, "C9–C12": 1.54, "Al1–C16": 1.99, "C16–C19": 1.53}, "bader_charge_e": -1.05, "bader_charges_e": {"Al1": 2.06, "C2": -0.68, "C5": 0.03, "C9": -0.64, "C12": 0.04, "C16": -0.63, "C19": 0.03, "Cl23": -0.83}, "work_function_eV": {"clean": 4.06, "with_it": 4.26}, "largest_move_of_a_slab_atom_Å": 0.2, "wavenumbers_cm-1": "14i 39 46 48 55 61 72 77 83 99 121 128 154 185 199 208 233 254 273 287 314 446 498 517 585 620 685 843 870 888 905 933 937 979 992 1005 1094 1154 1162 1193 1216 1228 1349 1353 1359 1374 1393 1420 1430 1431 1437 1438 1448 1450 2746 2826 2846 2865 2888 2899 2908 2910 2950 2956 2957 2969 2979 2998 2999", "structure_Å": "Al1 0.00 0.00 2.65; C2 -1.22 -1.62 2.93; H3 -1.68 -1.12 3.81; H4 -2.09 -1.72 2.25; C5 -0.71 -3.00 3.34; H6 -1.51 -3.63 3.75; H7 -0.26 -3.54 2.49; H8 0.08 -2.92 4.10; C9 -1.30 1.54 2.55; H10 -2.18 1.16 1.97; H11 -0.84 2.39 1.99; C12 -1.86 2.10 3.87; H13 -2.34 1.30 4.47; H14 -2.61 2.89 3.72; H15 -1.05 2.52 4.48; C16 1.41 0.36 4.02; H17 0.85 0.88 4.82; H18 1.75 -0.59 4.46; C19 2.61 1.21 3.60; H20 2.30 2.18 3.17; H21 3.22 0.70 2.84; H22 3.28 1.44 4.45; Cl23 2.50 -2.27 2.38; Al(s) -0.66 -1.26 0.13; Al(s) 1.25 0.65 0.04; Al(s) 2.40 -2.33 0.19"}}, "run_times": ["a search for a fragment's poses with the learned potential PET-MAD (111 atoms): 1,169 s on 16 vCPUs (AMD EPYC).", "a search for a step's saddles with the learned potential PET-MAD (111 atoms): 1,778 s on 16 vCPUs (AMD EPYC).", "rev-vdW-DF2 search for a saddle and its ends in our DFT code, with the learned potential PET-MAD choosing the steps (111 atoms): 3,878 s on 16 vCPUs (AMD EPYC).", "rev-vdW-DF2 relaxation of a slab in our DFT code (88 atoms): 45 s on 16 vCPUs (AMD EPYC).", "rev-vdW-DF2 single point on a slab in our DFT code, with a search for lower electronic states, 3 runs (88 to 111 atoms): 40 to 287 s each on 16 vCPUs (AMD EPYC).", "r²SCAN+rVV10 single point on a slab in our DFT code, with a search for lower electronic states, 2 runs (88 to 111 atoms): 124 to 155 s each on 16 vCPUs (AMD EPYC).", "optB88-vdW single point on a slab in our DFT code, with a search for lower electronic states, 2 runs (88 to 111 atoms): 51 to 56 s each on 16 vCPUs (AMD EPYC).", "RPBE single point on a slab in our DFT code, with a search for lower electronic states, 2 runs (88 to 111 atoms): 32 to 45 s each on 16 vCPUs (AMD EPYC).", "searches for saddles and their ends with a learned potential, and not DFT (111 atoms): 30 s on one shared H100.", "rev-vdW-DF2 force constants of an adsorbate by finite differences in our DFT code, 4 runs (111 atoms): 767 to 2,273 s each on 16 vCPUs (AMD EPYC, Intel Xeon)."]}